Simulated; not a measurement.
{"formula": "Cd2Si2As3P", "space_group": "C2", "property": "spin–orbit splittings at the band edges", "method": {"name": "r²SCAN with spin–orbit coupling", "program": "dft", "known_error": "In our tests on 11 semiconductors with no atom heavier than tellurium, r²SCAN's split-off energies were typically 5% under the measured ones (in Carrier and Wei, arXiv:cond-mat/0403409), while its gaps are usually too narrow, and its spin splittings have had only one test against measurement (Sakano et al., arXiv:1205.3005)."}, "notes": ["The bands, and so the gap, were made self-consistent with spin–orbit coupling, with no atom moved.", "Coordinates of k are in the reciprocal axes of the conventional cell.", "The remaining notes are on the crystal's structure and ground state.", "The gap in r²SCAN is typically 20 to 30% too narrow, by our tests."], "caution": "Some of these results are doubtful; see the notes after them.", "values": {"r²SCAN_gap_without_the_coupling_eV": 1.38, "r²SCAN_gap_with_the_coupling_eV": 1.35, "valence_top_at": "near k = (0, 0.01, 0)", "conduction_bottom_at": "Γ", "valence_spin_splitting_meV": 8, "valence_spin_splitting_coefficient_α_eV_Å": 0.3, "conduction_spin_splitting_meV": 0, "conduction_spin_splitting_coefficient_α_eV_Å": 0.08}, "structure": {"cell": {"a": 12.241, "b": 5.881, "c": 5.842, "beta": 117.92}, "sites": [["Cd", "4c", 0.1211, 0, 0.8629], ["Si", "4c", 0.123, 0.5133, 0.3782], ["As", "2a", 0, 0.3008, 0], ["As", "4c", 0.2497, 0.7608, 0.2889], ["P", "2b", 0, 0.7117, 0.5]], "relaxed_in": "r²SCAN", "starting_structure": "a calculated one from the Open Quantum Materials Database"}, "ground_state": {"method": "r²SCAN", "program": "dft", "energy_above_hull_meV_per_atom": 3, "magnetic_order": "none"}, "notes_on_the_results": {"notes": ["Without the coupling, the valence edge at Γ has three levels within 305 meV. With it, the second pair of levels there lies 240 meV lower than the first, and the third 436 meV lower. The closest fit to one threefold level has a split-off energy of 242 meV. That doesn't count as a value, since levels so far apart may be unrelated, and fit by chance.", "Without the coupling, the conduction edge isn't a threefold level that lies clear of the other bands, so it gets no split-off energy.", "Spins at the valence edge: the band's two branches lie 8.4 meV apart. The edge lies 0.014 Å⁻¹ from Γ, where time reversal makes them meet, and 2.0 meV higher than the band there. Near Γ they part by 2αk, with a linear coefficient α of 0.30 eV Å across [3 0 1] and next to nothing along it. The spins turn the opposite way to k as k goes round the point, in Dresselhaus's pattern. Their component along any one axis makes up at most 53% of their squared length, with each direction of k weighted by its splitting squared.", "Spins at the conduction edge: the band's two branches lie within 1 meV of each other. Near Γ they part by 2αk, with a linear coefficient α of 0.08 eV Å roughly along [1 0 3] and next to nothing across it. The spins mix Rashba's pattern with a radial one. Their component along any one axis makes up at most 73% of their squared length, with each direction of k weighted by its splitting squared."]}, "run_times": {"this_property": ["r²SCAN+SOC single point with band energies (8 atoms, 60 k-points, with a search for the band edges): 3.0 min on 16 vCPUs (Intel Xeon)."]}}